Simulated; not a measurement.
{"formula": "K4Cu3(HAsO4)2(AsO4)2", "space_group": "P2_1/c", "property": "Bader charges", "method": {"name": "r²SCAN+U (U = 3 eV on Cu), with Bader's analysis of the density", "program": "our DFT code", "known_error": "In our tests on over 100 crystals, our DFT code's and VASP's mean charges of an element differed by 0.01 e in the median, and by about 0.3 e at most, in perchlorates, where our DFT code's match a calculation with all the electrons."}, "notes": ["Sites are numbered by element in the order of the structure's list, and are given only where an element's atoms differ by 0.05 e or more.", "A Bader charge is not an oxidation state: in a salt it's usually smaller, and in an alloy it also counts how the atoms share the space.", "Our own script averages the atoms' charges, and gives any maximum of the density on a bond between two like atoms of a non-metal or metalloid to those atoms.", "The remaining notes are on the crystal's structure and ground state.", "In our tests on ten oxides and oxychlorides of divalent Cu, the gap in r²SCAN with a U missed measured ones by 0.4 eV on average, and was from 1.0 too narrow to 0.4 too wide.", "r²SCAN+U can choose the wrong magnetic order, or give one to a crystal that really has none."], "structure": {"cell": {"a": 9.45, "b": 10.027, "c": 9.65, "beta": 118.21}, "sites": [["K", "4e", 0.2629, 0.006, 0.8228], ["K", "4e", 0.4068, 0.1229, 0.3386], ["Cu", "2a", 0, 0, 0], ["Cu", "4e", 0.1173, 0.6541, 0.879], ["H", "4e", 0.3792, 0.1985, 0.6202], ["As", "4e", 0.1017, 0.207, 0.4545], ["As", "4e", 0.3154, 0.668, 0.689], ["O", "4e", 0.007, 0.1494, 0.8582], ["O", "4e", 0.0557, 0.0743, 0.3397], ["O", "4e", 0.0854, 0.1955, 0.6207], ["O", "4e", 0.2163, 0.5395, 0.567], ["O", "4e", 0.2486, 0.6795, 0.1092], ["O", "4e", 0.3021, 0.2491, 0.518], ["O", "4e", 0.3163, 0.6541, 0.8652], ["O", "4e", 0.4929, 0.141, 0.7719]], "relaxed_in": "r²SCAN+U (U = 3 eV on Cu)", "starting_structure": "a calculated one from the Materials Project"}, "values": {"mean_charges_e": {"K": 0.88, "Cu": 1.27, "H": 0.65, "As": 2.79, "O": -1.24}, "charges_of_unlike_sites_e": {"O1": -1.2, "O2": -1.22, "O3": -1.22, "O4": -1.23, "O5": -1.23, "O6": -1.28, "O7": -1.23, "O8": -1.28}, "mean_basin_volumes_Å3": {"K": 19.6, "Cu": 11.1, "H": 1.3, "As": 7.7, "O": 15.8}}, "ground_state": {"method": "r²SCAN+U", "program": "our DFT code", "energy_above_hull_meV_per_atom": 0, "magnetic_order": "antiferromagnetic"}, "run_times": {"this_property": ["Our DFT code, r²SCAN+U single point with Bader charges (58 atoms, 60 k-points, spin-polarised): 5.0 min on 16 vCPUs (AMD EPYC)."]}}